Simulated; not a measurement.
{"film": "Cu", "face": "Cu(111)", "precursor": "Cu(dmap)2", "co_reactants": ["N2H4"], "abbreviations": {"Hdmap": "1-dimethylamino-2-propanol, C5H13NO", "dmap": "1-dimethylamino-2-propoxide, C5H12NO"}, "about": "A calculated cycle of thermal atomic layer deposition (ALD), in growth on one face of the film itself, so it says nothing of nucleation on another material. Its values are calculated, and use a measurement only where they say so. The precursor and the process may never have been tried, and volatility wasn't calculated. * marks an adsorbed species, (g) a gas and (s) a solid. Formulas show which atoms are joined, and no multiple bonds.", "caveat": "In rev-vdW-DF2's tests of this slab with Cl, CO and an adatom, a finer k-mesh than the energies' moved an energy of adsorption by up to 0.02 eV (1.4%), a wider cell (where the site was the same) by 0.03 eV (2.2%), and more held layers by 0.04 eV (3.0%), where the percentages are of those energies' mean size.", "series": ["Thermal ALD on Cu(111) with N2H4, in which the metal's precursor changes", "Thermal ALD on Cu(111) from Cu(dmap)2, in which the co-reactant changes", "Thermal ALD from Cu(dmap)2 and N2H4, in which the film or its face changes"], "conditions": "Cu(dmap)2 at 10 Pa for 2 s, then N2H4 at 100 Pa for 10 s, each followed by 5 s in vacuum.", "method": {"slab": "The slab was cut from the crystal at rev-vdW-DF2's lattice (a = 3.608 Å), and is 6.2 Å thick, with its lowest 50% of atoms held.", "dft": "Plane-wave PAW DFT in our DFT code. Each adsorbed fragment and each step was calculated alone on a slab about 11 to 14 Å wide. Learned potentials proposed poses and paths, and rev-vdW-DF2 gave the structures and the adsorbates' harmonic vibrations. r²SCAN+rVV10, optB88-vdW and RPBE are single points on those. optB88-vdW is close kin to rev-vdW-DF2, so their agreement shows little. RPBE has no dispersion, and can leave a molecule unbound on those structures, which acts as a false barrier to its landing, so its kinetics means little for bulky precursors.", "network": "The steps were listed by rule: the loss of each ligand, the scissions of small fragments, chosen transfers of H and of ligands, and the ways to volatile products. A step outside that list may be faster. A metal complex or silane that any of our cycles doses is taken only in the pose in which it lands, even where a step makes it on the face. Some have a form that is lower by 0.2 to about 2 eV, so such a step can be far too slow. A larger ligand breaks down only by the one or two routes that a rough search with the learned potential PET-MAD found easiest, and takes H in one order. That choice matters: for one Ru precursor, adding other cycles' carbon fragments cut the growth 7 to 600 times, and the precursor's own deposition thousands of times.", "rates": "Harmonic transition-state theory, on the adsorbates' own modes less a saddle's lowest, with those under 50 cm⁻¹ raised to that, and ideal gases with their full entropy. There's no tunnelling, and equivalent paths count once. Diffusion and a molecule's landing in its adsorbed state are assumed to have no barrier. An atom joins or leaves a solid, with no barrier, as a bare adatom. On a flat face a lone one usually lies well above the solid, so the last ligand may leave more easily at a real step or island. A metal atom can also do so with one of the face's O, as at a kink, and in a further run with one halogen. Either can give etching, which may or may not be real. Where DFT's layers of a compound film's own elements, or of Al or Zn, gather into islands, atoms also pass straight between those and the solids, which can speed etching as well as growth, though a step's values are a lone adatom's. Other atoms first have to leave theirs.", "simulation": "Our own mean-field rate equations, with 15 sites a nm² and nothing fitted to measurements, ran from the clean face for up to 100 cycles. Residues can go on building up for thousands, so even a growth that isn't marked as still changing may later fall, or stop. By-products never return, one with a metal, Si or B but no C or H leaves no faster than its vapour pressure in that functional allows (where it isn't also a reactant, and the calculated solids and 100 Pa of O2 can make it up; RPBE's is often many powers of ten above the others', and can give false etching), and the face keeps its structure. In a cycle, residues stay on top and block the face, and a solid that their chemical potentials favour is only noted. The precursor was also run by itself, on the steps that all its cycles on this face share, and once more with its metal's carbides, nitrides, oxides and phosphides free to grow and one atomic layer of the film within reach. Any carbon of its own can also become graphite, with no barrier, in a third such run, and in no other. In those three its own O, and its N except on a nitride, are crowded as its other fragments are. No other solid has a surface of its own, so the model can miss the growth of an oxide that ends a real window. The cycles ended sooner only where they repeated exactly, or were very slow to integrate. Any others are marked as still changing if their deposit varied by over 5% plus 0.005 atoms a nm² in the last 30, unless they swing. A swing's mean can depend on the time steps. Bare foreign adatoms that are under 1e-20 a site name no solid, unless the face also holds islands of them, or bare carbon chains.", "crowding": "A fragment's binding weakens as in DFT's layers of it, or of one with the same two or more atoms other than H, and steeply beyond the densest, which a small cell can make too sharp for a large ligand. Any other, and NH3, is raised by the layer's spreading pressure times its van der Waals footprint, and if it's volatile by at most its binding. Any attraction in DFT's layers is left out, unless single atoms gather into islands. A gas with a calculated vapour pressure counts as volatile above 1e-4 Pa, a sharp switch that can itself start or stop the growth. Only this cycle's own layers lend their curves, so another cycle on this face may crowd the same fragment differently. A molecule that may lie on top of the layer takes almost no room, so one that evaporates slowly can pile up past a layer. A metal complex's saddle is raised as its reactants are, and any other by the mean of its two sides. There are no hydrogen bonds between unlike species, so NH3 and H2O are hindered too much. In 5678 of our rev-vdW-DF2 calculations of a fragment or a saddle in a layer of another, made after this rule was chosen, the mean rise was 0.52 eV, and 0.80 eV by this rule, whose mean error was 0.50 eV (77% of the rises' mean size). 40% of those layers were of O, CO, Cl or F, and 75% on pure metals. A full layer can jam, since a step's products need their whole size in it, which can give a false lack of growth. Growth can be very sensitive to those sizes: making one residue 7% smaller cut one cycle's a hundredfold, and giving fragments that differ only in H their own sizes, in place of one, moved some onsets by over 200 K, in several functionals alike. The model also assumes that H crowds only H, that bare metal atoms crowd only each other, that a co-reactant's own O, N, halogen, Si, B, Al or Zn species crowd only each other (but for O beside a halide or oxide precursor), and that all the rest crowd each other. In DFT's layers those groups do crowd each other. The assumption stands in for a real layer's defects and for reactions on top of it, so the groups' amounts can add up to more than a real face holds. One further run has a single group. Where a layer was calculated in two cells, and its lone fragment binds more strongly in the wider one than in the narrower, that gain is left out, as is any smaller repulsion."}, "checks_against_measurements": ["This model missed our pass mark against published processes (70% of each outcome right, and temperatures within 50 K, better than guessing their median and 75% in order). So did an earlier version, whose cases guided its changes. It ran at its own doses, on flat faces, and is fitted to no case, but wasn't built blind to any. Growth counted, self-limited or not, at any temperature that the paper tried, unless one foreign solid stayed favoured. The figures are rev-vdW-DF2's. Its new cases are too few for a pass. Of 6 processes that grew the metal, it grew it in 3, but all of those are just old cases with one more dose. In 6 that grew an oxide or a nitride, it grew no metal, but nothing else either. For 7 precursors, its temperatures of decomposition were a mean 219 K from the published ones (42% of the absolute temperature; +162 K with its sign), or 120 K (23%; +40 K) if their carbon can become graphite, against 85 K for guessing their median. Many of the published ones are only upper bounds, and one is disputed. On the old cases, which are no test of the changes, it grew the metal in 19 of the 24 that did (RPBE in 4, and rev-vdW-DF2 in 2 if every adsorbate crowds every other), and wrongly in 3 of the 11 that didn't. It was off by 78 K (16%; +58 K) in 18 lowest reported temperatures of growth, against 47 K for guessing, and by 267 K (50%; +255 K) in 8 of decomposition, or 126 K (24%; +37 K) with graphite, against 86 K. Temperatures outside 50 to 650 °C count as those ends, and without graphite 9 of the 15 precursors didn't decompose below 650 °C. Most of the processes that grew the metal burn the ligands of Ru, Rh or Ir, and none confirms the model's growth from a chloride, or of a silicide or an aluminide.", "The model also missed our pass mark on published processes for Co, Cu, Ni, Pt, W and four nitrides, with no silicide or aluminide among them. They were listed beforehand, but the model was then changed after runs on closely related cycles, and a few weren't calculated. In rev-vdW-DF2 it grew the metal in 13 of 15 that did (7 if every adsorbate crowds every other, and 4 in RPBE), though two of those were only a Cu precursor's own decomposition. The count stayed at 13 until more of nitrogen's steps were added, which made it 14, but that came after these results had been seen, so the gain is no test. It grew the metal in just 2 of 12 more that had been set aside as poorer tests. It grew a conducting nitride in 2 of 10 that did, and only from 450 °C. Of 28 that gave an oxide, another nitride or nothing, it wrongly grew the conductor in 11 (4 with that crowding), and nothing in 14. With O₂ or O₃ as the only co-reactant, all 12 processes of Co, Cu, Ni and W really gave oxides, but it gave the metal in 7. It was off by a mean 122 K (23% of the absolute temperature; +89 K with its sign) in 11 lowest reported temperatures of growth, most of all on the nitrides, against 79 K for guessing their median. In 11 temperatures of decomposition, many only bounds and none on Cu or Ni, it was off by 264 K (51%; +264 K), or 135 K (26%; +84 K) with graphite, against 66 K. Those figures count as 650 °C the 2 that didn't grow below that, and the 7 that didn't decompose (1 with graphite).", "Against the tabulated enthalpies of 26 whole reactions of 12 precursors (halides, carbonyls and RuO₄), for each molecule of precursor, the mean absolute error was 1.57 eV (47% of the mean size) in rev-vdW-DF2, 1.59 (47%) in r²SCAN+rVV10, 1.94 (57%) in optB88-vdW and 1.76 (52%) in RPBE. Every one was too far uphill in every method, so the methods' spread doesn't show this error. VASP repeated three of them in all but RPBE, and was a further 0.05 to 0.36 eV uphill (2% to 13% of the error). In rev-vdW-DF2, 93 differences between them of over 0.3 eV (5.1 on average) were 15% off, and 95% had the right sign. So rev-vdW-DF2 missed our pass mark (0.5 eV and 15%). For 3 that burn two precursors' ligands, the mean absolute error was 5.53 eV (8.9% of the mean size) in rev-vdW-DF2, 4.46 (7.1%) in r²SCAN+rVV10, 5.67 (9.1%) in optB88-vdW and 4.88 (7.8%) in RPBE. So rev-vdW-DF2 missed our pass mark (the same).", "Against 15 barriers of small molecules on Ru, Rh, Ir and NiAl, derived from measurements (three are those of functionals that match molecular beams, one of them RPBE), the mean absolute error was 0.41 eV (46% of the mean size) in rev-vdW-DF2, 0.50 (55%) in r²SCAN+rVV10, 0.35 (39%) in optB88-vdW and 0.16 (18%) in RPBE. On average rev-vdW-DF2 put the 7 from the gas 0.56 eV (77%) too low, the 5 splittings on the surface 0.29 eV (31%) too low and the 3 recombinations 0.28 eV (22%) too high. In rev-vdW-DF2, 29 differences between them of over 0.2 eV (0.87 on average) were 58% off, and 86% had the right sign. So rev-vdW-DF2 missed our pass mark (0.2 eV and 25%, with differences under 50% off and 85% right in sign). RPBE met it. Trends between faces are barely tested. No measured case had a halogen, a precursor or a large ligand, or was on Mo or a silicide.", "Against 9 binding energies of H, O and small molecules on Ru, Rh and Ir, derived from measurements, the mean absolute error was 0.33 eV (29% of the mean size) in rev-vdW-DF2, 0.49 (43%) in r²SCAN+rVV10, 0.33 (29%) in optB88-vdW and 0.29 (25%) in RPBE. In rev-vdW-DF2, all of them were too strong. RPBE's error is mostly that of NH₃ and two alkanes, which it binds too weakly or not at all. In rev-vdW-DF2, 7 differences between them of over 0.2 eV (0.61 on average) were 25% off, and 100% had the right sign. So rev-vdW-DF2 missed our pass mark (0.2 eV and 25%, with differences under 50% off and 85% right in sign). Trends between faces are barely tested. No measured case had a halogen, a precursor or a large ligand, or was on Mo or a compound."], "this_network": {"fragments": 91, "steps": {"with a saddle": 150, "with no saddle on their lowest proposed path": 1, "with an estimated top": 1}, "layers": 17}, "how_steps_are_given": "Each functional's list is the reaction energy and the barrier (electronic, in eV), and log10 of the rate constant per second at 200, 300 and 400 °C. All are for the bare face, and count from reactants that lie apart, so crowding changes them. A rate is the constant times each reactant's coverage, and a landing's is for one site at its dose's pressure. The bonds and the prefactor are rev-vdW-DF2's, and the prefactor goes with the electronic barrier at 300 °C. The lists of fastest steps rank only scissions, chosen transfers and desorption, and not additions or most other reverse steps, which may be faster.", "cycle": {"simulation": "rev-vdW-DF2's at 50 °C", "outcome": "unlimited growth", "its last cycle's balance for each Cu atom, to two figures, without traces but with side reactions, which an endless supply of gas can make huge": "Cu(dmap)2(g) → Cu(s) + 0.32 Hdmap(g) + 1.7 CH3N(CH3)CH2C(CH3)O(g) + 0.68 H2(g)", "route": "One closed route along that cycle's net flows, for one unit of Cu. Others run beside it, so its net reaction needn't be the balance. On balance this route takes up no N2H4.", "net": {"reaction": "Cu(dmap)2(g) → Cu(s) + 2 CH3N(CH3)CH2C(CH3)O(g) + H2(g)", "electronic energy, and free energy at 200, 300 and 400 °C with each gas at 1 bar, in eV": {"rev-vdW-DF2": [0.31, -1.78, -2.15, -2.52], "r²SCAN+rVV10": [0.69, -1.4, -1.77, -2.14], "optB88-vdW": [0.39, -1.7, -2.07, -2.44], "RPBE": [-0.35, -2.44, -2.81, -3.18]}, "agreement": "The functionals agree on the sign at 300 °C, where they differ by up to 1.04 eV, or 47% of its mean size.", "by_other_methods": {"about": "Enthalpy at 298 K, partly from measurement. The gases and the solid's free atoms are in each method, in Gaussians, with rev-vdW-DF2's vibrations. The atoms condense by their elements' measured enthalpies of sublimation (CRC Handbook, 2000), and a compound forms from its elements in rev-vdW-DF2. It has no spin–orbit coupling, whose lowering of a heavy atom would put deposition further downhill. No rate or simulation uses it. Against the tabulated enthalpies of 12 reductions of gaseous halides and oxides by H₂, the mean absolute error was 0.46 eV (20% of the mean size) in ωB97M-V, 0.55 (23%) in ωB97M(2) and 0.35 (15%) in CCSD(T). So ωB97M-V missed our pass mark (0.5 eV and 15%). On the 26 reactions by which the slabs' methods were checked, the mean absolute error was 0.72 eV (21% of the mean size) in ωB97M-V, 0.85 (25%) in ωB97M(2) and 0.32 (9.4%) in CCSD(T). On the 3 that burn ligands, the mean absolute error was 1.68 eV (2.7% of the mean size) in ωB97M-V, 1.68 (2.7%) in ωB97M(2) and 0.32 (2.1%) in CCSD(T) (on the 1 that gave a value). No scored case had Rh or Ir.", "enthalpy_at_25_°C_eV": {"ωB97M-V": 0.3, "ωB97M(2)": 0.35}}}, "doses": [{"dose": "Cu(dmap)2", "sum": "Cu(dmap)2(g) → Cu(s) + 2 CH3N(CH3)CH2C(CH3)O(g) + H2(g)", "steps": [{"step": "Cu(dmap)2(g) → Cu(dmap)2*", "rev-vdW-DF2": [-2.25, 0.0, 3.7, 3.7, 3.6], "r²SCAN+rVV10": [-2.65, 0.0, 3.7, 3.7, 3.6], "optB88-vdW": [-2.51, 0.0, 3.7, 3.7, 3.6], "RPBE": [0.02, 0.02, -2.1, -1.9, -1.8]}, {"step": "Cu(dmap)2* → Cu(CH3N(CH3)CH2C(CH3)O)(dmap)* + H*", "times": "2", "rev-vdW-DF2": [0.14, 0.81, 6.4, 7.6, 8.5], "r²SCAN+rVV10": [0.08, 0.78, 6.6, 7.8, 8.7], "optB88-vdW": [0.21, 0.86, 5.8, 7.1, 8.1], "RPBE": [-0.06, 0.95, 4.8, 6.4, 7.4], "bonds_at_the_saddle": "C–H 1.72 Å", "log10_prefactor": 14.7}, {"step": "Cu(CH3N(CH3)CH2C(CH3)O)(dmap)* → Cu(dmap)* + CH3N(CH3)CH2C(CH3)O*", "times": "2", "note": "Its lowest proposed path had no saddle. Any further barrier is the height of a pose on that path over the lowest one.", "rev-vdW-DF2": [0.1, 0.14, 11.6, 11.9, 12.1], "r²SCAN+rVV10": [0.0, 0.1, 12.1, 12.5, 12.7], "optB88-vdW": [0.13, 0.13, 11.3, 11.6, 11.9], "RPBE": [0.32, 0.37, 9.3, 10.0, 10.5], "log10_prefactor": 13.2}, {"step": "Cu(dmap)* → Cu* + dmap*", "rev-vdW-DF2": [0.28, 0.6, 7.0, 8.0, 8.8], "r²SCAN+rVV10": [0.29, 0.63, 6.6, 7.7, 8.5], "optB88-vdW": [0.26, 0.57, 7.2, 8.2, 8.9], "RPBE": [0.52, 0.63, 6.7, 7.8, 8.5], "bonds_at_the_saddle": "Cu–N 3.01 Å", "log10_prefactor": 13.3}, {"step": "Cu(dmap)* + dmap* → Cu(dmap)2*", "rev-vdW-DF2": [0.47, 0.73, 5.4, 6.7, 7.6], "r²SCAN+rVV10": [0.74, 0.88, 3.7, 5.3, 6.5], "optB88-vdW": [0.4, 0.66, 6.1, 7.3, 8.1], "RPBE": [0.17, 0.76, 5.1, 6.4, 7.4], "bonds_at_the_saddle": "Cu–O 2.57 Å", "log10_prefactor": 13.1}, {"step": "CH3N(CH3)CH2C(CH3)O* → CH3N(CH3)CH2C(CH3)O(g)", "times": "2", "rev-vdW-DF2": [0.86, 0.86, 9.5, 10.9, 11.9], "r²SCAN+rVV10": [1.2, 1.2, 5.9, 8.0, 9.4], "optB88-vdW": [1.0, 1.0, 8.0, 9.7, 10.9], "RPBE": [-0.52, 0.0, 13.0, 13.1, 13.1], "log10_prefactor": 18.5}, {"step": "2 H* → H2*", "rev-vdW-DF2": [0.37, 0.91, 4.5, 6.2, 7.4], "r²SCAN+rVV10": [0.67, 1.01, 3.6, 5.4, 6.7], "optB88-vdW": [0.27, 0.94, 4.3, 6.0, 7.2], "RPBE": [0.19, 0.94, 4.3, 6.0, 7.2], "bonds_at_the_saddle": "H–H 1.00 Å", "log10_prefactor": 14.2}, {"step": "H2* → H2(g)", "rev-vdW-DF2": [0.04, 0.04, 11.2, 11.1, 11.0], "r²SCAN+rVV10": [0.05, 0.05, 11.1, 11.1, 11.0], "optB88-vdW": [0.05, 0.05, 11.1, 11.0, 11.0], "RPBE": [-0.02, 0.0, 11.9, 11.6, 11.5], "log10_prefactor": 11.4}, {"step": "Cu* → Cu(s)", "reaction_energy_eV": {"rev-vdW-DF2": -0.81, "r²SCAN+rVV10": -0.97, "optB88-vdW": -0.76, "RPBE": -0.7}}]}]}, "competing_reactions": {"fastest_steps_of_each_reactant_and_ligand": {"Cu(dmap)2*": [{"step": "Cu(dmap)2* → Cu(dmap)* + dmap*", "rev-vdW-DF2": [-0.47, 0.26, 9.4, 9.9, 10.2], "r²SCAN+rVV10": [-0.74, 0.14, 10.6, 10.9, 11.1], "optB88-vdW": [-0.4, 0.27, 9.3, 9.8, 10.2], "RPBE": [-0.17, 0.59, 5.8, 6.9, 7.7], "bonds_at_the_saddle": "Cu–O 2.57 Å", "log10_prefactor": 12.1}, {"step": "Cu(dmap)2* → Cu(CH3N(CH3)CH2C(CH3)O)(dmap)* + H*", "values": "as above"}, {"step": "Cu(dmap)2* + H* → Cu(dmap)* + Hdmap*", "note": "Its top is the highest of several saddles.", "rev-vdW-DF2": [-0.18, 0.75, 6.0, 7.3, 8.2], "r²SCAN+rVV10": [-0.1, 0.9, 4.3, 5.9, 7.1], "optB88-vdW": [-0.13, 0.77, 5.6, 7.0, 8.0], "RPBE": [-0.28, 0.86, 4.8, 6.3, 7.4], "bonds_at_the_saddle": "Cu–O 1.95 Å, O–H 1.49 Å", "log10_prefactor": 13.8}, {"step": "Cu(dmap)2* → Cu(dmap)2(g)", "rev-vdW-DF2": [2.25, 2.25, -5.4, -1.3, 1.5], "r²SCAN+rVV10": [2.65, 2.65, -9.7, -4.8, -1.5], "optB88-vdW": [2.51, 2.51, -8.2, -3.6, -0.4], "RPBE": [-0.02, 0.0, 13.0, 13.1, 13.1], "log10_prefactor": 18.4}], "N2H4*": [{"step": "N2H4* → N2H4(g)", "rev-vdW-DF2": [0.8, 0.8, 8.0, 9.2, 10.1], "r²SCAN+rVV10": [0.99, 0.99, 6.0, 7.6, 8.7], "optB88-vdW": [0.83, 0.83, 7.7, 9.0, 9.9], "RPBE": [0.2, 0.2, 13.0, 13.1, 13.1], "log10_prefactor": 16.3}, {"step": "dmap* + N2H4* → Hdmap* + NH2NH*", "rev-vdW-DF2": [0.35, 0.69, 6.7, 7.6, 8.3], "r²SCAN+rVV10": [0.45, 0.84, 5.0, 6.3, 7.2], "optB88-vdW": [0.39, 0.69, 6.6, 7.6, 8.3], "RPBE": [0.3, 0.65, 7.1, 8.0, 8.6], "bonds_at_the_saddle": "N–H 1.32 Å, O–H 1.18 Å", "log10_prefactor": 13.7}, {"step": "N2H4* → 2 NH2*", "rev-vdW-DF2": [-0.95, 0.82, 5.5, 6.9, 7.8], "r²SCAN+rVV10": [-1.27, 0.75, 6.3, 7.5, 8.3], "optB88-vdW": [-0.95, 0.78, 6.0, 7.2, 8.1], "RPBE": [-0.66, 0.98, 3.9, 5.5, 6.6], "bonds_at_the_saddle": "N–N 2.13 Å", "log10_prefactor": 14.1}], "dmap*": [{"step": "dmap* + N2H4* → Hdmap* + NH2NH*", "values": "as above"}, {"step": "dmap* → CH3N(CH3)CH2C(CH3)O* + H*", "rev-vdW-DF2": [0.72, 1.18, 2.8, 4.7, 6.1], "r²SCAN+rVV10": [0.82, 1.28, 1.8, 3.8, 5.3], "optB88-vdW": [0.74, 1.22, 2.4, 4.4, 5.8], "RPBE": [0.42, 1.1, 3.7, 5.4, 6.7], "bonds_at_the_saddle": "C–H 1.68 Å", "log10_prefactor": 15.1}]}, "the_precursor_alone": {"about": "One dose and purge of the precursor on the clean face at 400 °C, in rev-vdW-DF2's simulation.", "gases_given_off_less_taken_up_per_nm2": {"CH3N(CH3)CH2C(CH3)O(g)": 250000, "Cu(dmap)2(g)": -120000, "H2(g)": 120000, "Hdmap(g)": 360}, "left_on_each_nm2": {}, "one_of_its_routes": "Cu(dmap)2(g) → Cu(s) + 2 CH3N(CH3)CH2C(CH3)O(g) + H2(g)", "steps": [{"step": "Cu(dmap)2(g) → Cu(dmap)2*", "values": "as above"}, {"step": "Cu(dmap)2* → Cu(dmap)* + dmap*", "values": "as above"}, {"step": "Cu(dmap)* → Cu* + dmap*", "values": "as above"}, {"step": "dmap* → CH3N(CH3)CH2C(CH3)O* + H*", "times": "2", "values": "as above"}, {"step": "CH3N(CH3)CH2C(CH3)O* → CH3N(CH3)CH2C(CH3)O(g)", "times": "2", "values": "as above"}, {"step": "2 H* → H2*", "values": "as above"}, {"step": "H2* → H2(g)", "values": "as above"}, {"step": "Cu* → Cu(s)", "values": "as above"}]}, "by_thermodynamics": {"about": "Each reactant's most favourable overall reaction by itself or with the film, whatever its rate, among the calculated solids and this network's gases, by rev-vdW-DF2's free energy at 300 °C.", "Cu(dmap)2": {"reaction": "Cu(dmap)2(g) → Cu(s) + 3 C(s) + CO2(g) + N2(g) + 6 CH4(g)", "electronic energy, and free energy at 200, 300 and 400 °C with each gas at 1 bar, in eV": {"rev-vdW-DF2": [-3.91, -9.41, -10.43, -11.43], "r²SCAN+rVV10": [-3.74, -9.24, -10.25, -11.26], "optB88-vdW": [-3.98, -9.49, -10.5, -11.51], "RPBE": [-5.63, -11.13, -12.14, -13.15]}, "agreement": "The functionals agree on the sign at 300 °C, where they differ by up to 1.89 eV, or 17% of its mean size."}, "N2H4": {"reaction": "N2H4(g) → 2 H2(g) + N2(g)", "electronic energy, and free energy at 200, 300 and 400 °C with each gas at 1 bar, in eV": {"rev-vdW-DF2": [-0.21, -1.88, -2.13, -2.38], "r²SCAN+rVV10": [-0.06, -1.73, -1.98, -2.23], "optB88-vdW": [-0.34, -2.0, -2.25, -2.51], "RPBE": [-0.4, -2.07, -2.32, -2.57]}, "agreement": "The functionals agree on the sign at 300 °C, where they differ by up to 0.34 eV, or 16% of its mean size."}}, "decomposition_in_the_gas": {"method": "Single points in Gaussian bases in our DFT code, on PBE0-D3(BJ) structures, for the single steps that a search with the learned potential OrbMol-v2 found likeliest. Saddles have transition-state theory's rates, and bonds that break without one a ceiling, from rejoining at every collision. The rates are for 10 Pa of the vapour in 100 Pa of N2, and are forward ones alone, so less is lost where the products rejoin. Surfaces, chains and routes of several steps aren't counted, and can be far faster. Against 5 measured rates of silanes' and aluminium alkyls' eliminations at high pressure, the rates were off by a mean factor of 18.1 in ωB97M-V, 19.8 in PBE0-D3(BJ) and 86.0 in r²SCAN-D4. As free-energy barriers, in ωB97M-V, 8 differences between them of over 0.2 eV (0.68 on average) were 29% off, and 100% had the right sign. So ωB97M-V missed our pass mark (tenfold, with differences under 50% off and 85% right in sign). No transition metal's rate was checked, nor the slowing at low pressure. These rates aren't in the simulation.", "Cu(dmap)2": {"fastest_at_400_°C": "Cu(dmap)2 → CuH(dmap) + CH3N(CH3)CH2C(CH3)O", "log10 of the calculated channels' forward rate per second at 200, 300 and 400 °C": {"ωB97M-V": [-3.4, -0.4, 1.7], "PBE0-D3(BJ)": [-2.5, 0.4, 2.4], "r²SCAN-D4": [-1.3, 1.3, 3.2], "ωB97M(2)": [-3.2, -0.2, 1.9]}}, "N2H4": {"fastest_at_400_°C": "N2H4 → 2 NH2", "doubts": ["The total lacks N2H4 → NHNH + H2, which has no rate but may be faster."], "log10 of a ceiling on the calculated channels' forward rate per second at 200, 300 and 400 °C": {"ωB97M-V": [-16.7, -11.6, -8.0], "PBE0-D3(BJ)": [-16.1, -11.1, -7.6], "r²SCAN-D4": [-13.5, -9.0, -5.9], "ωB97M(2)": [-16.8, -11.7, -8.1], "CCSD(T)": [-15.6, -10.7, -7.3]}}}}, "simulated_growth": {"about": "Simulated every 25 °C. Growth is the metal's atoms a nm² in the last cycle, and counts from 0.15. It's unlimited, as in chemical vapour deposition, if it's over 30 or if a dose of the precursor by itself still deposits over a quarter as much after 200 to 1,900 s of it, on the shared steps, which lack any traps or routes that this cycle's add. That deposit may then still be changing, by tenfold or more. What one reactant deposits otherwise is named at about that share, and etching is a net loss of the metal. Such rates assume an endless supply of gas. Self-limited growth needn't be saturated, since the cycle may clear the residues that stop a reactant by itself. A window is where growth is self-limited, the metal's share of the deposit is within 9 at.% of the film's, the precursor doesn't go on depositing with its residues, and no foreign solid is named. One is named only if it's favoured at the end of every dose (in unlimited growth, of the precursor's), among the elements and the incomplete set of compounds, nearly all binary, that were calculated. The face also has to hold over one atom a nm² of each of its foreign elements, even if only in whole ligands, so a solid may be favoured within a window too. Of several, the one that gains most for each of its atoms is named, though another may be more stable. All four functionals put every checked deposition from a halide, a carbonyl or RuO4 too far uphill, by about half of its enthalpy's mean size, so a lack of growth, or etching, may be false even where they agree.", "doubt": "Published ALD with this precursor runs at 80 to 175 °C, so any deposition by itself there, and the unlimited growth that follows from it, are probably false. As the precursor lands, a ligand already lets go of much of its hold on the metal, so its binding includes that, and its first barriers aren't those of the whole molecule. Whether a search finds such a form is partly chance, and can make similar precursors' binding differ by over 2 eV. The precursor's carbon has no sink in the model's main runs, so any that stays shuts the face, and limits the growth by assumption. A lack of deposition by the precursor alone, or a window's upper end, is therefore no sign that it's stable. In the other limit, if its carbon can also become graphite with no barrier, which may be too easy, the precursor alone first goes on depositing at 50 °C in rev-vdW-DF2. Only bare C atoms and chains become graphite, so any other fragments can jam the face, and delay that by over 100 K. Near or below the simulated amounts of N*, DFT's layers rebuild the face or react, so their saturation is unsure, and a real face may go on reacting.", "rev-vdW-DF2": {"outcomes": {"50 to 650 °C": "unlimited growth"}, "°C": [100, 150, 200, 250, 300, 350, 400], "Cu in a cycle": [1000, 2500, 14000, 65000, 130000, 130000, 120000], "Cu from the precursor alone, with no sink for its carbon": [1000, 2500, 14000, 65000, 130000, 130000, 120000], "Cu from the precursor alone, if its residues can form solids, and its carbon graphite, with no barrier": [1000, 2500, 14000, 65000, 130000, 130000, 120000], "C left in broken ligands by its first dose": [0, 0, 0, 0, 0, 0, 0]}, "r²SCAN+rVV10": {"outcomes": {"50 °C": "unlimited growth, with solid Cu3N (which is unstable to its elements at 300 °C, and so stands for an impure film) favoured", "75 to 325 °C": "unlimited growth", "350 to 625 °C": "unlimited growth, with solid C favoured", "650 °C": "unlimited growth"}, "°C": [100, 150, 200, 250, 300, 350, 400], "Cu in a cycle": [330, 620, 5400, 22000, 82000, 130000, 120000], "Cu from the precursor alone, with no sink for its carbon": [330, 760, 5400, 22000, 82000, 130000, 120000], "Cu from the precursor alone, if its residues can form solids, and its carbon graphite, with no barrier": [330, 760, 5400, 22000, 82000, 130000, 120000], "C left in broken ligands by its first dose": [0, 0.13, 0.042, 0.024, 0.014, 0.0089, 0.43]}, "optB88-vdW": {"outcomes": {"50 to 75 °C": "unlimited growth, with solid Cu3N (which is unstable to its elements at 300 °C, and so stands for an impure film) favoured", "100 to 650 °C": "unlimited growth"}, "°C": [100, 150, 200, 250, 300, 350, 400], "Cu in a cycle": [88, 910, 8300, 38000, 120000, 130000, 120000], "Cu from the precursor alone, with no sink for its carbon": [88, 910, 8300, 38000, 120000, 130000, 120000], "Cu from the precursor alone, if its residues can form solids, and its carbon graphite, with no barrier": [88, 910, 8300, 38000, 120000, 130000, 120000], "C left in broken ligands by its first dose": [0, 0, 0, 0, 0, 0, 0]}, "RPBE": {"outcomes": {"50 to 650 °C": "no growth of Cu"}, "°C": [100, 150, 200, 250, 300, 350, 400], "Cu in a cycle": [0, 0, 0, 0, 0, 0, 0], "Cu from the precursor alone, with no sink for its carbon": [0, 0, 0, 0, 0, 0, 0], "Cu from the precursor alone, if its residues can form solids, and its carbon graphite, with no barrier": [0, 0, 0, 0, 0, 0, 0], "C left in broken ligands by its first dose": [0, 0, 0, 0, 0, 0, 0], "at_400_°C_where_the_cycles_give_no_growth": {"left_on_each_nm2": {}, "most_limiting_step": "Cu(dmap)2* → Cu(dmap)* + dmap*, in the dose and purge of Cu(dmap)2. Its barrier on the bare face is 0.59 eV. Made ten times faster both ways, it raises the growth a few cycles later from 2.9e-06 to 2.1e-05, the most of 27 tried that pile up no residue. Over the last 20 of 200 more cycles the mean growth is 2.1e-05 with that haste, and 2.9e-06 without."}}, "rev-vdW-DF2, if every adsorbate crowds every other": {"50 to 225 °C": "unlimited growth, with solid Cu3N (which is unstable to its elements at 300 °C, and so stands for an impure film) favoured", "250 to 650 °C": "unlimited growth"}}, "one_simulated_cycle": {"about": "Cycle 100 of rev-vdW-DF2's simulation at 50 °C, on each nm². Only the largest amounts are given.", "doses": [{"dose": "Cu(dmap)2", "gases_given_off_less_taken_up": {"CH3N(CH3)CH2C(CH3)O(g)": 2600, "Cu(dmap)2(g)": -1600, "H2(g)": 1000, "Hdmap(g)": 490, "NH3(g)": 1.0}, "left_after_its_purge": {"NH2NH*": 3.9, "dmap*": 2.0, "NH*": 1.9, "H*": 0.82}}, {"dose": "N2H4", "gases_given_off_less_taken_up": {"N2H4(g)": -0.63, "Hdmap(g)": 0.62, "NH3(g)": 0.22, "H2(g)": 0.21, "CH3N(CH3)CH2C(CH3)O(g)": 0.14}, "left_after_its_purge": {"NH2NH*": 4.5, "NH*": 1.7, "dmap*": 1.2, "H*": 0.14}}]}, "simulated_window_up_to_400_°C": {"rev-vdW-DF2": "none", "r²SCAN+rVV10": "none", "optB88-vdW": "none", "RPBE": "none", "agreement": "No functional has one.", "rev-vdW-DF2, if every adsorbate crowds every other": "none", "solids_within_a_cycle": "At 50 °C rev-vdW-DF2 favours solid Cu3N (which is unstable to its elements at 300 °C, and so stands for an impure film) after N2H4, by 0.04 eV an atom. The model keeps such atoms on top, for another dose to remove, so a real film may be less pure, or that solid."}}